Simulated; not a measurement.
{"formula": "Sc2Rh3Pt3", "space_group": "Pmmm", "property": "orbital make-up of the electronic states", "method": {"name": "r²SCAN, with Löwdin's projections of the states", "program": "our DFT code", "known_error": "In our tests on 61 crystals, our DFT code and VASP agreed within 0.05 eV on a centre and 1 point on a share nine times in ten, but another choice of orbitals often changes a share by 10 to 60% of itself, and typically moves a centre by 0.1 eV, or by 0.3 for an early metal's d and 0.7 for a metal's p."}, "notes": ["Our DFT code projects the states on free atoms' orbitals, made orthogonal by Löwdin's method, and our own script averages over energy, so counts and shares are approximate.", "A shell's centre is the mean energy of the middle 80% of its filled states, over all its element's atoms, and its marks are the means around their 10% and 90% points. Its count includes its share of the bonds, so a formally empty shell has one too.", "Energies are from the Fermi level, and states are counted down to −12 eV, or −17 for Sc 3d. A shell may have gaps between its marks, so its centre is a mean and needn't be a level. Weight in a distant band can pull a mark far out, and the centre too.", "Densities of states are of both spins, and are converged to about 5%, except beside narrow peaks and in dips. Those at the Fermi level are averaged over about 0.1 eV, so beside a steep edge they take in its tail.", "The rest of the states lies in shells that aren't named, such as most elements' outer s, or in no orbital, as between the atoms. Most metals' empty p shells aren't projected on, so their neighbours' counts and shares take in part of that weight.", "The d shell of Sc is wide enough to take in part of the neighbours' states, so its weight in the filled states and at the Fermi level can be too high.", "These states are calculated without spin–orbit coupling, which would split Pt 5d."], "structure": {"cell": {"a": 3.933, "b": 3.969, "c": 7.809}, "sites": [["Sc", "2q", 0, 0, 0.2467], ["Rh", "1b", 0.5, 0, 0], ["Rh", "1d", 0.5, 0, 0.5], ["Rh", "1e", 0, 0.5, 0], ["Pt", "1g", 0, 0.5, 0.5], ["Pt", "2t", 0.5, 0.5, 0.2479]], "relaxed_in": "r²SCAN", "starting_structure": "a calculated one from the Alexandria database"}, "values": {"filled_shells": {"Sc 3d": {"electrons_per_atom": 1.8, "centre_eV": -2.78, "lower_mark_eV": -5.3, "upper_mark_eV": -0.5}, "Rh 4d": {"electrons_per_atom": 8.3, "centre_eV": -2.44, "lower_mark_eV": -4.8, "upper_mark_eV": -0.8}, "Pt 5d": {"electrons_per_atom": 8.9, "centre_eV": -3.6, "lower_mark_eV": -5.3, "upper_mark_eV": -1.3}}, "states_at_the_fermi_level_per_eV_per_atom": 0.72, "mean_states_per_eV_per_atom_in_ranges_from_the_fermi_level": {"−1.5 to 0 eV": 1.08, "−0.3 to 0 eV": 0.79, "0 to 0.3 eV": 0.82, "0 to 1.5 eV": 0.41}, "shares_at_the_fermi_level_percent": {"Rh 4d": 44, "Pt 5d": 23, "Sc 3d": 14, "the rest": 20}, "states_at_the_fermi_level_per_eV_per_atom_of_its_element": {"Sc 3d": 0.4, "Rh 4d": 0.84, "Pt 5d": 0.44}}, "ground_state": {"method": "r²SCAN", "program": "our DFT code", "energy_above_hull_meV_per_atom": 0, "magnetic_order": "none"}, "notes_on_the_results": {"notes": ["Within 1.5 eV of the Fermi level the density of states, per eV and atom and averaged over about 0.1 eV, is highest (1.73) at −1.40 eV. Within 1.5 eV of the Fermi level it is lowest (0.043) at +1.30 eV."]}, "run_times": {"this_property": ["Our DFT code, r²SCAN single point with density of states (8 atoms, 405 k-points, 2,601-point k-mesh for the density of states): 23 s on 16 vCPUs (AMD EPYC)."]}}